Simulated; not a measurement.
{"formula": "YNiPdSn", "space_group": "F-43m", "property": "relaxed structure and formation energy", "method": {"name": "r²SCAN", "program": "dft", "known_error": "On alloys and other crystals with few anions or none in our tests, it missed measured formation enthalpies by 0.05 eV per atom and volumes by 1.5% on average. Its competing phases and elements may have used any of our builds. Put on one zero, their energies agreed within 0.13 meV per atom in nine of ten, but about one magnetic run in fifty ended in another state."}, "notes": ["A learned potential took the relaxation's first steps, and DFT finished it. No distortion of lower symmetry was looked for, except any that an order of spins or orbitals brings, so the crystal may be unstable against one.", "The values with spin–orbit coupling rest on a further run, with no atom moved. All the others leave it out.", "The hull is built from a list of measured and predicted phases of these elements, in the same method. Most of those were relaxed by a learned potential and then loosely by DFT, which in a few left the potential's cell as it was.", "In our tests the cohesive energies of 22 transition metals missed by 0.4 eV per atom on average, and a compound carries its elements' errors in proportion.", "The states at the Fermi level are averaged over about 0.1 eV.", "Our list of phases has no other structure of this formula, so none was compared.", "r²SCAN puts grey tin, the reference for Sn, about 0.1 eV per atom too far below white tin, the metal (against the real difference in Mehl et al., arXiv:2010.07168). So a metal's formation energy can be about 0.1 eV too high for each Sn atom, as our fit to measured intermetallics also finds, with a wide scatter. That changes its energy above the hull only where elemental Sn is a competing phase."], "values": {"formation_energy_eV_per_atom": -0.633, "energy_above_hull_meV_per_atom": 110, "cohesive_energy_eV_per_atom": 4.67, "band_gap_eV": 0.0, "states_at_fermi_level_per_eV_per_atom": 0.56, "unenhanced_sommerfeld_coefficient_mJ_per_K2_per_mol_of_atoms": 1.33, "density_g_per_cm3": 8.56, "volume_Å3_per_atom": 18.08, "magnetic_order": "none", "formation_energy_with_spin_orbit_eV_per_atom": -0.63, "band_gap_with_spin_orbit_eV": 0.0, "states_at_fermi_level_with_spin_orbit_per_eV_per_atom": 0.56, "dimensions_of_bonding": 3, "is_polar": false, "nearest_neighbours_Å": {"Ni–Sn": 2.86, "Pd–Sn": 2.86, "Y–Ni": 2.86}, "neighbours": {"Y": "4 Ni at 2.86 Å, 4 Pd at 2.86 Å and 6 Sn at 3.31 Å", "Ni": "4 Sn at 2.86 Å, 4 Y at 2.86 Å and 6 Pd at 3.31 Å", "Pd": "4 Sn at 2.86 Å, 4 Y at 2.86 Å and 6 Ni at 3.31 Å", "Sn": "4 Ni at 2.86 Å, 4 Pd at 2.86 Å and 6 Y at 3.31 Å"}, "lowest_mixture_of_other_formulas": [{"formula": "YPdSn", "space_group": "Pnma", "share_of_atoms": 0.45, "formation_energy_eV_per_atom": -0.989, "structure_is_from": "the Materials Project"}, {"formula": "YNi5Sn", "space_group": "P6_3/mmc", "share_of_atoms": 0.35, "formation_energy_eV_per_atom": -0.329, "structure_is_by_analogy": true}, {"formula": "YPd2Sn", "space_group": "P6_3/mmc", "share_of_atoms": 0.2, "formation_energy_eV_per_atom": -0.913, "structure_is_by_analogy": true}], "energy_above_that_mixture_meV_per_atom": 110}, "structure": {"cell": {"a": 6.613}, "sites": [["Y", "4a", 0, 0, 0], ["Ni", "4c", 0.25, 0.25, 0.25], ["Pd", "4d", 0.75, 0.75, 0.75], ["Sn", "4b", 0.5, 0.5, 0.5]], "relaxed_in": "r²SCAN", "before_relaxation": {"source": "a calculated one from the Open Quantum Materials Database", "space_group": "F-43m", "cell": {"a": 6.672}, "sites": [["Y", "4a", 0, 0, 0], ["Ni", "4c", 0.25, 0.25, 0.25], ["Pd", "4d", 0.75, 0.75, 0.75], ["Sn", "4b", 0.5, 0.5, 0.5]]}}, "notes_on_the_results": {"notes": ["The formation energy is relative to hcp Y (ferromagnetic in r²SCAN, unlike the real metal; the moments lower that metal by about 40 meV per Y atom), ferromagnetic fcc Ni, fcc Pd (ferromagnetic in r²SCAN, unlike the real metal; the moments lower that metal by about 10 meV per Pd atom) and grey Sn.", "The YPd₂Sn in the mixture lies 28 meV per atom below a measured form, which is in space group Fm-3m (COD 1523938).", "No lower state came from starting with parallel or opposed spins."]}, "run_times": {"relaxation_and_ground_state": ["The learned potential PET-OMat, first guess at the structure, which DFT may not use (4 atoms): 9 s on 4 vCPUs (AMD EPYC).", "r²SCAN single point, 8 runs: from 7 s (4 atoms, 432 k-points, light settings) to 36 s (8 atoms, 256 k-points, spin-polarised, light settings) on 4 vCPUs (Intel Xeon), summing to 1.8 min.", "r²SCAN relaxation, 2 runs (4 atoms, 4 steps): 11 s (8×8×8 k-mesh) and 24 s (14×14×14 k-mesh) on 4 vCPUs (Intel Xeon).", "r²SCAN single point with band energies (4 atoms, 9×9×9 k-mesh, bands at 108 k-points): 13 s on 4 vCPUs (Intel Xeon).", "r²SCAN single point with density of states (4 atoms, 12×12×12 k-mesh): 16 s on 4 vCPUs (Intel Xeon).", "r²SCAN+SOC single point with density of states (4 atoms, 12×12×12 k-mesh): 11 s on 16 vCPUs (Intel Xeon).", "Together these used 15 vCPU-minutes."]}}